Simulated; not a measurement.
{"formula": "HfZrTi", "space_group": "P6_3/mmc", "property": "magnetic moments under pressure", "method": {"name": "r²SCAN, from cells of slightly less and more volume with the shape and atoms relaxed, at 0 K", "program": "dft", "known_error": "In our tests of r²SCAN on three strongly magnetic metals, the net moment's fall with pressure was within 12% of the measured one in two of them, but three times too small in YFe₂, and in 29 crystals whose d ln m/d ln V was 1 or more, another meta-GGA found no magnetic order in half, and typically differed by a factor of two in the rest."}, "notes": ["The values leave out spin–orbit coupling."], "caution": "The crystal's structure or ground state is in some doubt; see the notes after the results.", "structure": {"cell": {"a": 4.867, "c": 6.096}, "sites": [["Hf", "2a", 0, 0, 0], ["Zr", "2c", "1/3", "2/3", 0.25], ["Ti", "2d", "1/3", "2/3", 0.75]], "relaxed_in": "r²SCAN", "starting_structure": "a calculated one from the Open Quantum Materials Database"}, "values": {"log_moment_slope_with_log_volume": null, "hydrostatic_bulk_modulus_GPa": 92.3}, "ground_state": {"method": "r²SCAN", "program": "dft", "energy_above_hull_meV_per_atom": 16, "magnetic_order": "antiferromagnetic", "kind_of_order_is_decided_in_this_method": false}, "notes_on_the_results": {"notes": ["With 2% less and more volume (steps of 0.02 in ln V), and the shape and atoms relaxed, in the same magnetic order, the pressure changes by +1.92 and −1.77 GPa, which is a bulk modulus of 92.3 GPa. Each 1% of volume changes a by 0.38% and c by 0.23%.", "The moments are lost when squeezed, so no slope is given. From the squeezed cell to the stretched one, the integral of the spin density's size is 0.000, 0.271 and 0.394 μB per atom.", "The remaining notes are on the crystal's structure and ground state.", "The magnetic order is undecided, since the lowest states are too close to rank with confidence. Only some starts reach its moments, and DFT often gives such a metal moments that the real one lacks, so this one's may not be real."]}, "run_times": {"this_property": ["r²SCAN relaxation in a fixed cell, 6 runs (6 atoms, 800 k-points, spin-polarised, 1 step): 12 to 26 s each on 16 vCPUs, summing to 2.0 min."]}}